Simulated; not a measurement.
{"formula": "CaHClF2", "space_group": "P2_1/m", "property": "relaxed structure and formation energy", "method": {"name": "r²SCAN", "program": "dft", "known_error": "On oxides and halides in our tests, it missed measured formation enthalpies by 0.07 eV per atom and volumes by 1% on average. Its competing phases and elements may have used any of our builds. Put on one zero, their energies agreed within 0.13 meV per atom in nine of ten, but about one magnetic run in fifty ended in another state."}, "notes": ["A learned potential took the relaxation's first steps, and DFT finished it. No distortion of lower symmetry was looked for, except any that an order of spins or orbitals brings, so the crystal may be unstable against one.", "The hull is built from a list of measured and predicted phases of these elements, in the same method. Most of those were relaxed by a learned potential and then loosely by DFT, which in a few left the potential's cell as it was.", "The formation energy leaves out zero-point energy, which matters with so much hydrogen.", "A label such as F1 counts that element's sites, in the structure's order.", "The formation energy is relative to fcc Ca, H₂ molecules, Cl₂ molecules and F₂ molecules.", "Our list of phases has no other structure of this formula, so none was compared.", "The gap of a halide in r²SCAN is typically 25 to 35% too narrow, by our tests."], "structure": {"cell": {"a": 5.048, "b": 3.915, "c": 6.799, "beta": 102.97}, "sites": [["Ca", "2e", 0.1664, 0.25, 0.2445], ["H", "2e", 0.3758, 0.25, 0.8667], ["Cl", "2e", 0.7307, 0.25, 0.4372], ["F", "2e", 0.1081, 0.25, 0.8899], ["F", "2e", 0.5769, 0.25, 0.8732]], "relaxed_in": "r²SCAN", "before_relaxation": {"source": "a calculated one from the Alexandria database", "space_group": "P2_1/m", "cell": {"a": 5.059, "b": 3.956, "c": 6.93, "beta": 101.69}, "sites": [["Ca", "2e", 0.1761, 0.25, 0.2482], ["H", "2e", 0.3649, 0.25, 0.8656], ["Cl", "2e", 0.7353, 0.25, 0.442], ["F", "2e", 0.1163, 0.25, 0.891], ["F", "2e", 0.5736, 0.25, 0.8641]]}}, "values": {"formation_energy_eV_per_atom": -2.765, "energy_above_hull_meV_per_atom": 27, "cohesive_energy_eV_per_atom": 4.26, "band_gap_eV": 6.43, "gap_is_direct": true, "least_direct_gap_eV": 6.43, "density_g_per_cm3": 2.9, "volume_Å3_per_atom": 13.1, "magnetic_order": "none", "dimensions_of_bonding": 3, "is_polar": false, "nearest_neighbours_Å": {"H–F": 1.01, "Ca–F": 2.36, "Ca–Cl": 2.8}, "neighbours": {"Ca": "5 F (1 at 2.36, 2 at 2.45 and 2 at 2.57 Å) and 4 Cl (1 at 2.80, 1 at 2.86 and 2 at 2.88 Å)", "H": "1 F at 1.01 Å, facing 1 F at 1.40 Å (F–H···F 171°)", "Cl": "4 Ca (1 at 2.80, 1 at 2.86 and 2 at 2.88 Å)", "F1": "1 H at 1.40 Å (bonded to another atom) and 3 Ca (1 at 2.36 and 2 at 2.45 Å)", "F2": "1 H at 1.01 Å and 2 Ca at 2.57 Å (Ca–F–Ca 99°)"}, "shortest_distances_of_other_pairs_Å": {"Ca–Ca": 3.9}, "lowest_mixture_of_other_formulas": [{"formula": "Ca(HF2)2", "space_group": "Fddd", "share_of_atoms": 0.467, "formation_energy_eV_per_atom": -2.798, "structure_is_from": "the Materials Project"}, {"formula": "CaClF", "space_group": "P4/nmm", "share_of_atoms": 0.4, "formation_energy_eV_per_atom": -3.52, "structure_is_from": "the Materials Project"}, {"formula": "HCl", "space_group": "Cmc2_1", "share_of_atoms": 0.133, "formation_energy_eV_per_atom": -0.585, "structure_is_from": "the Materials Project"}], "energy_above_that_mixture_meV_per_atom": 27}, "notes_on_the_results": {"notes": ["Through its 4 Cl and 5 F, Ca shares faces with 2 Ca, edges with 6 Ca, and corners with 2 Ca.", "No moments survive from a start with parallel spins.", "The band gap is direct, at Γ."]}, "run_times": {"relaxation_and_ground_state": ["The learned potential PET-MAD, first guess at the structure, which DFT may not use (10 atoms): 9 s on 4 vCPUs (AMD EPYC).", "r²SCAN single point, 2 runs (10 atoms): 12 s (288 k-points) and 14 s (72 k-points, spin-polarised) on 4 vCPUs (Intel Xeon).", "r²SCAN relaxation (10 atoms, 72 k-points, 6 steps): 12 s on 4 vCPUs (Intel Xeon).", "r²SCAN single point with band energies, 2 runs (10 atoms, 72 k-points): 6 s (bands at 20 k-points) and 11 s (bands at 141 k-points) on 4 vCPUs (Intel Xeon).", "Together these used 4.3 vCPU-minutes."]}}